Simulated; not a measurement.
{"material": "HfO2 with Si on 12.5% of the cation sites, with the dopants filling adjacent cation planes in turn, normal to the polar phase's b axis, stress-free", "series": ["HfO2 with 4 Si on cation sites, in a cell of 32 formula units, stress-free: the dopants' arrangement changes", "HfO2 with n Si on cation sites, in a cell of 32 formula units, with the dopants filling adjacent cation planes in turn, normal to the polar phase's b axis, stress-free: the number n changes", "HfO2 with 4 X on cation sites, in a cell of 32 formula units, with the dopants filling adjacent cation planes in turn, normal to the polar phase's b axis, stress-free: the element X changes"], "method": "Plane-wave PAW DFT in our DFT code, with static nuclei, in a neutral periodic cell of 32 formula units, Hf28Si4O64. Structures were searched with the learned potential PET-MAD, which also proposed the steps, and relaxed on r²SCAN+rVV10's forces at the k-point (¼, ¼, ¼). Values in r²SCAN, PBEsol and LDA are each relaxed again in that functional, on its own lattice, and HSE06's are single points on the r²SCAN+rVV10 structures. Energies, gaps and charges are taken on four k-points that include Γ, after a search for lower electronic states, which also tries spin in the main method, and in the others if the gap is narrow. A gap is between the last filled and the first empty level there, a defect's included. The smooth cutoff is centred at 570 eV, or 510 eV in HSE06. The cell's edges are free and its angles held, but for the monoclinic phase's own. The polar phase's long axis is a, its polar and spacer layers alternate along b, and its polar axis is c. Space groups are those of the pure oxides. Each phase was tested for a plateau by relaxing its atoms further, towards 0.001 eV/Å, and then its cell if they moved, and any fall of over 0.5 meV per formula unit was kept. Coordinations are Hoppe's effective ones, with their weighted bond lengths. The search for the tetragonal phase leans against forms in which Hf and Zr lose their eighth bond, and of two searches for a sevenfold phase, one that keeps it whole is preferred to one that half collapses. Two cells' levels are lined up by the mean electrostatic potential at their O atoms. There is no vibrational, surface or interface energy.", "known_errors": ["The checks against measurements give mean differences, for r²SCAN+rVV10 unless another method is named. Our marks were set beforehand. A value's is in brackets, and changes between compositions or stresses have to be within 50% of their size, with 80% going the right way.", "The polar phase's lattice constants, against measured ones of HfO2 with Ce, Y or Zr and of ZrO2: 0.6% off on 16 values (mark 1%). This met our marks.", "The HSE06 gap, against a film of Hf0.5Zr0.5O2: 6% too high on 1 value (mark 10%). This met our marks.", "The tetragonal phase's energy over the monoclinic's at 0 K, against the heats of that change in hot HfO2 and ZrO2: 28% too high on 2 values (mark 30%); the change is 98% off. This missed our marks.", "Whether the dopants with which one lab found a high remanent polarisation (Y, La, Sr, Ba, Nd, Sm and Er) favour polar over monoclinic HfO2, at 6.25%, more than those with a low one (Al, Ga, In, Mg, Co and Ni): 42 of 42 pairs go the right way. This met our marks. The order within either group wasn't tested.", "Which way HfO2's phases move with more Y, Sr, Ba, Mg or Ce, against experiment: 5 of 6 go the right way. This met our marks. The wrong one is Mg's.", "Other dopants weren't checked, nor the effects of vacancies or strain.", "VASP's r²SCAN+rVV10 differs by 6% on 23 energies (of 36 meV per formula unit on average).", "In undoped crystals, on 33 energies (of 47 meV per formula unit on average), the differences from the RPA are 6% for r²SCAN+rVV10, 33% for r²SCAN, 13% for PBEsol, 35% for LDA and 50% for HSE06.", "A doped cell's stress-free phases are searched twice, the second time harder. So a lower form may remain.", "Another quasi-random arrangement of the dopants changed 84 energies between phases by 24% on average, and 28 meV per formula unit at most."], "doubts": ["Some of these results are doubtful; see the notes after them."], "energy_over_the_monoclinic_phase_meV_per_formula_unit": {"antipolar orthorhombic (Pbca)": {"r²SCAN+rVV10": 123.4, "r²SCAN": 141.2, "PBEsol": 129.2, "LDA": 117.7, "HSE06": 153.7, "methods_agree_on_the_sign": "yes"}, "tetragonal (P4₂/nmc)": {"r²SCAN+rVV10": -10.1, "r²SCAN": 10.1, "PBEsol": 11.3, "LDA": -11.0, "HSE06": 14.6, "methods_agree_on_the_sign": "no"}}, "lowest_of_these": {"r²SCAN+rVV10": "tetragonal", "r²SCAN": "monoclinic", "PBEsol": "monoclinic", "LDA": "tetragonal", "HSE06": "monoclinic"}, "phases": {"polar orthorhombic (Pca2₁)": {"search": "PET-MAD relaxed 27 starts, of which 0 kept this phase, and r²SCAN+rVV10 refined 2.", "not_found": "In r²SCAN+rVV10 it relaxed to a structure nearer to the tetragonal phase. It ended 0.25 Å rms from the pure tetragonal phase, with 0 atoms over 0.7 Å from its sites, and 12% of the way to the monoclinic phase. That end lies at -10.1 meV per formula unit from the monoclinic phase."}, "monoclinic (P2₁/c)": {"search": "PET-MAD relaxed 51 starts, of which 51 kept this phase, and r²SCAN+rVV10 refined 2.", "r²SCAN+rVV10": {"a_b_c_A": [5.334, 4.996, 5.065], "angles_deg": [90.0, 90.0, 98.2], "volume_per_cation_site_A3": 33.4, "by_element": {"Si": {"coordination": 4.4, "bond_A": 1.717, "bader_charge_e": 3.31}, "Hf": {"coordination": 6.5, "bond_A": 2.113, "bader_charge_e": 2.73}, "O": {"coordination": 2.8, "bond_A": 2.017, "bader_charge_e": -1.4}}}, "r²SCAN": {"a_b_c_A": [5.35, 5.01, 5.08], "angles_deg": [90.0, 90.0, 98.4]}, "PBEsol": {"a_b_c_A": [5.314, 5.01, 5.076], "angles_deg": [90.0, 90.0, 98.8]}, "LDA": {"a_b_c_A": [5.258, 4.973, 5.035], "angles_deg": [90.0, 90.0, 98.9]}, "gap_eV": {"r²SCAN+rVV10": 4.56, "r²SCAN": 4.57, "PBEsol": 3.97, "LDA": 3.95, "HSE06": 5.75}}, "antipolar orthorhombic (Pbca)": {"search": "PET-MAD relaxed 51 starts, of which 51 kept this phase, and r²SCAN+rVV10 refined 4.", "r²SCAN+rVV10": {"a_b_c_A": [5.163, 4.939, 5.05], "volume_per_cation_site_A3": 32.19, "by_element": {"Si": {"coordination": 4.5, "bond_A": 1.726, "bader_charge_e": 3.29}, "Hf": {"coordination": 6.7, "bond_A": 2.127, "bader_charge_e": 2.73}, "O": {"coordination": 2.9, "bond_A": 2.032, "bader_charge_e": -1.4}}}, "r²SCAN": {"a_b_c_A": [5.181, 4.951, 5.073]}, "PBEsol": {"a_b_c_A": [5.164, 4.931, 5.047]}, "LDA": {"a_b_c_A": [5.122, 4.889, 4.999]}, "gap_eV": {"r²SCAN+rVV10": 4.15, "r²SCAN": 4.17, "PBEsol": 3.61, "LDA": 3.57, "HSE06": 5.33}}, "tetragonal (P4₂/nmc)": {"search": "PET-MAD relaxed 67 starts, of which 67 kept this phase, and r²SCAN+rVV10 refined 3.", "r²SCAN+rVV10": {"a_b_c_A": [5.118, 4.963, 5.041], "volume_per_cation_site_A3": 32.01, "by_element": {"Si": {"coordination": 4.0, "bond_A": 1.666, "bader_charge_e": 3.31}, "Hf": {"coordination": 6.8, "bond_A": 2.142, "bader_charge_e": 2.75}, "O": {"coordination": 2.8, "bond_A": 2.015, "bader_charge_e": -1.41}}, "rms_shift_from_the_pure_phase_A": 0.25, "share_of_Hf_and_Zr_with_eight_bonds_of_those_that_vacancies_allow": 1}, "r²SCAN": {"a_b_c_A": [5.151, 4.974, 5.043]}, "PBEsol": {"a_b_c_A": [5.051, 4.963, 5.096]}, "LDA": {"a_b_c_A": [5.03, 4.922, 5.024]}, "gap_eV": {"r²SCAN+rVV10": 4.8, "r²SCAN": 4.87, "PBEsol": 4.16, "LDA": 4.14, "HSE06": 6.0}}, "non-polar orthorhombic (Pbcn)": {"search": "PET-MAD relaxed 51 starts, of which 34 kept this phase, and r²SCAN+rVV10 refined 2.", "not_found": "In r²SCAN+rVV10 it relaxed to a structure nearer to the tetragonal phase. It ended 0.25 Å rms from the pure tetragonal phase, with 0 atoms over 0.7 Å from its sites, and 12% of the way to the monoclinic phase. That end lies at -10.1 meV per formula unit from the monoclinic phase."}}, "r²SCAN+rVV10_structure_of_the_polar_start's_end": {"cell_A": [[10.232, 0.0, 0.0], [0.0, 9.926, 0.0], [0.0, 0.0, 10.083]], "fractional_positions": {"Si": "0.9998 0.9999 0.0235; 0.9999 0.9999 0.5162; 0.2528 0.9999 0.7699; 0.7469 0.9999 0.7699", "Hf": "0.9998 0.2527 0.2699; 0.9998 0.2315 0.7699; 0.9998 0.4999 0.0103; 0.9999 0.4999 0.5295; 0.9998 0.7474 0.2699; 0.9998 0.7682 0.7699; 0.2464 0.0000 0.2699; 0.2455 0.2456 0.0240; 0.2551 0.2440 0.5268; 0.2447 0.5000 0.2698; 0.2429 0.4999 0.7699; 0.2550 0.7558 0.0130; 0.2455 0.7542 0.5158; 0.4998 0.9999 0.0185; 0.4999 0.9999 0.5213; 0.4998 0.2502 0.2699; 0.4998 0.2558 0.7699; 0.4998 0.5000 0.0199; 0.4998 0.4999 0.5199; 0.4998 0.7496 0.2699; 0.4998 0.7441 0.7699; 0.7532 0.9999 0.2699; 0.7447 0.2440 0.0129; 0.7542 0.2456 0.5157; 0.7549 0.5000 0.2699; 0.7566 0.4999 0.7698; 0.7541 0.7543 0.0240; 0.7447 0.7557 0.5268", "O": "0.1524 0.1517 0.1806; 0.1002 0.0949 0.4259; 0.1701 0.1202 0.6914; 0.0748 0.1183 0.9356; 0.1046 0.3874 0.1355; 0.1465 0.3543 0.3834; 0.1060 0.3644 0.6363; 0.1413 0.3651 0.8836; 0.1465 0.6457 0.1564; 0.1046 0.6125 0.4042; 0.1413 0.6347 0.6561; 0.1058 0.6353 0.9034; 0.0999 0.9050 0.1139; 0.1525 0.8482 0.3592; 0.0748 0.8815 0.6041; 0.1701 0.8795 0.8484; 0.3940 0.1304 0.1317; 0.3537 0.1231 0.3869; 0.4150 0.1485 0.6255; 0.3346 0.0937 0.8802; 0.3535 0.3761 0.1513; 0.3949 0.3698 0.4039; 0.3551 0.3863 0.6508; 0.3914 0.3596 0.9056; 0.3949 0.6299 0.1360; 0.3535 0.6236 0.3886; 0.3914 0.6401 0.6343; 0.3550 0.6135 0.8891; 0.3536 0.8767 0.1529; 0.3941 0.8693 0.4081; 0.3347 0.9061 0.6596; 0.4150 0.8513 0.9143; 0.6460 0.1232 0.1529; 0.6056 0.1303 0.4080; 0.6650 0.0937 0.6595; 0.5847 0.1485 0.9143; 0.6047 0.3700 0.1360; 0.6461 0.3761 0.3886; 0.6083 0.3597 0.6343; 0.6446 0.3864 0.8891; 0.6461 0.6237 0.1511; 0.6047 0.6298 0.4037; 0.6446 0.6135 0.6506; 0.6082 0.6401 0.9054; 0.6055 0.8695 0.1317; 0.6461 0.8767 0.3869; 0.5847 0.8513 0.6255; 0.6650 0.9061 0.8802; 0.8995 0.0949 0.1138; 0.8473 0.1516 0.3591; 0.9249 0.1182 0.6041; 0.8296 0.1202 0.8484; 0.8531 0.3543 0.1564; 0.8950 0.3874 0.4044; 0.8585 0.3651 0.6562; 0.8937 0.3645 0.9035; 0.8950 0.6126 0.1354; 0.8530 0.6457 0.3833; 0.8937 0.6353 0.6362; 0.8583 0.6347 0.8836; 0.8471 0.8483 0.1805; 0.8998 0.9049 0.4258; 0.8296 0.8795 0.6913; 0.9249 0.8815 0.9356"}}, "notes_on_the_results": {"doubts": ["The cell that is listed as the monoclinic phase is strongly distorted, and lies 25% of the way to the polar phase."]}, "run_times": ["one phase's search with PET-MAD, and its r²SCAN+rVV10 relaxations in our DFT code, 10 runs (96 atoms): 173 to 1,269 s each on 8 vCPUs (AMD EPYC, AMD EPYC 9755, Intel Xeon).", "tighter r²SCAN+rVV10 relaxations of the phases in our DFT code, 3 runs (96 atoms): 54 to 214 s each on 8 vCPUs (AMD EPYC, Intel Xeon).", "r²SCAN+rVV10 single points in our DFT code, with a search for lower electronic states and Bader charges (96 atoms): 1,995 s on 8 vCPUs (Intel Xeon).", "the phases, bands and saddle relaxed again in r²SCAN, in our DFT code, with steps from PET-MAD (96 atoms): 579 s on 8 vCPUs (Intel Xeon).", "tighter r²SCAN relaxations of the phases in our DFT code (96 atoms): 288 s on 8 vCPUs (Intel Xeon).", "r²SCAN single points in our DFT code, with a search for lower electronic states (96 atoms): 281 s on 8 vCPUs (AMD EPYC).", "the phases, bands and saddle relaxed again in PBEsol, in our DFT code, with steps from PET-MAD (96 atoms): 374 s on 8 vCPUs (Intel Xeon).", "tighter PBEsol relaxations of the phases in our DFT code (96 atoms): 287 s on 8 vCPUs (Intel Xeon).", "PBEsol single points in our DFT code, with a search for lower electronic states (96 atoms): 169 s on 8 vCPUs (Intel Xeon).", "the phases, bands and saddle relaxed again in LDA, in our DFT code, with steps from PET-MAD (96 atoms): 181 s on 8 vCPUs (AMD EPYC).", "tighter LDA relaxations of the phases in our DFT code (96 atoms): 138 s on 8 vCPUs (Intel Xeon).", "LDA single points in our DFT code, with a search for lower electronic states (96 atoms): 73 s on 8 vCPUs (Intel Xeon).", "HSE06 single points in our DFT code, with a search for lower electronic states (96 atoms): 781 s on 16 vCPUs (AMD EPYC)."]}